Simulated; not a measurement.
{"formula": "Rh2Ga9", "space_group": "Pc", "property": "Bader charges", "method": {"name": "r²SCAN, with Bader's analysis of the density", "program": "our DFT code", "known_error": "In our tests on over 100 crystals, our DFT code's and VASP's mean charges of an element differed by 0.01 e in the median, and by about 0.3 e at most, in perchlorates, where our DFT code's match a calculation with all the electrons."}, "notes": ["Sites are numbered by element in the order of the structure's list, and are given only where an element's atoms differ by 0.05 e or more.", "A Bader charge is not an oxidation state: in a salt it's usually smaller, and in an alloy it also counts how the atoms share the space.", "Our own script averages the atoms' charges, and gives any maximum of the density on a bond between two like atoms of a non-metal or metalloid to those atoms.", "Electrons between the atoms, as in an electride, count as an atom's unless the density has a maximum there."], "values": {"mean_charges_e": {"Rh": -0.99, "Ga": 0.22}, "charges_of_unlike_sites_e": {"Rh1": -0.96, "Rh2": -1.02, "Ga1": 0.19, "Ga2": 0.2, "Ga3": 0.22, "Ga4": 0.18, "Ga5": 0.26, "Ga6": 0.2, "Ga7": 0.26, "Ga8": 0.32, "Ga9": 0.15}, "mean_basin_volumes_Å3": {"Rh": 18.5, "Ga": 15.8}}, "structure": {"cell": {"a": 6.428, "b": 6.39, "c": 8.739, "beta": 93.5}, "sites": [["Rh", "2a", 0, 0.114, 0], ["Rh", "2a", 0.4837, 0.3795, 0.3381], ["Ga", "2a", 0.1477, 0.4384, 0.1545], ["Ga", "2a", 0.1454, 0.2499, 0.4391], ["Ga", "2a", 0.3431, 0.2515, 0.8887], ["Ga", "2a", 0.3626, 0.0611, 0.1712], ["Ga", "2a", 0.5502, 0.3772, 0.6236], ["Ga", "2a", 0.6323, 0.03, 0.4658], ["Ga", "2a", 0.8046, 0.2221, 0.2296], ["Ga", "2a", 0.8216, 0.4321, 0.8977], ["Ga", "2a", 0.9774, 0.1664, 0.7049]], "relaxed_in": "r²SCAN", "starting_structure": "a measured one from the Crystallography Open Database"}, "ground_state": {"method": "r²SCAN", "program": "our DFT code", "energy_above_hull_meV_per_atom": 5, "magnetic_order": "none"}, "run_times": {"this_property": ["Our DFT code, r²SCAN single point with Bader charges (22 atoms, 280 k-points): 68 s on 16 vCPUs (AMD EPYC)."]}}